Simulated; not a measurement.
{"formula": "Ba5BiSbO2", "space_group": "P4/mmm", "property": "orbital make-up of the electronic states", "method": {"name": "r²SCAN+rVV10, with Löwdin's projections of the states", "program": "our DFT code", "known_error": "In our tests on 61 crystals, our DFT code and VASP agreed within 0.05 eV on a centre and 1 point on a share nine times in ten, but another choice of orbitals often changes a share by 10 to 60% of itself, and typically moves a centre by 0.1 eV, or by 0.3 for an early metal's d and 0.7 for a metal's p."}, "notes": ["Our DFT code projects the states on free atoms' orbitals, made orthogonal by Löwdin's method, and our own script averages over energy, so counts and shares are approximate.", "A shell's centre is the mean energy of the middle 80% of its filled states, over all its element's atoms, and its marks are the means around their 10% and 90% points. Its count includes its share of the bonds, so a formally empty shell has one too.", "What a shell has below the lowest energy that is counted, as in the 2s bands of N, O and F, is left out, so its count can be short.", "Energies are from the valence-band top, and states are counted down to −12 eV, or −17 for Ba 5p, Bi 6s and Sb 5s. A shell may have gaps between its marks, so its centre is a mean and needn't be a level. Weight in a distant band can pull a mark far out, and the centre too.", "The shares of the highest filled and the lowest empty state are means over any states that are degenerate with them. Those within 0.3 eV can differ, since a flatter band nearby can outweigh that state.", "The rest of the states lies in shells that aren't named, such as most elements' outer s, or in no orbital, as between the atoms. Most metals' empty p shells aren't projected on, so their neighbours' counts and shares take in part of that weight.", "The empty d shell of Ba is projected on for the shares, and not for the counts.", "The d shell of Ba is wide enough to take in part of the neighbours' states, so its weight in the filled states can be too high.", "These states are calculated without spin–orbit coupling, which would split Ba 5p, Bi 6p and Sb 5p, and could mix or swap the make-up of the band edges.", "The remaining notes are on the crystal's structure and ground state.", "The ground state's two gaps alone don't show whether spin–orbit coupling has inverted the bands.", "Without spin–orbit coupling, the gap in r²SCAN+rVV10 of a compound of Pb, Bi or Po can be far wider than the real one, as it is in PbTe and Bi₂Te₃.", "With spin–orbit coupling a gap in r²SCAN+rVV10 is usually too narrow, unless the bands are inverted, so it needn't be nearer the real one than the gap without."], "values": {"filled_shells": {"Ba 5p": {"electrons_per_atom": 5.9, "centre_eV": -13.21, "lower_mark_eV": -13.8, "upper_mark_eV": -12.6}, "Bi 6s": {"electrons_per_atom": 1.8, "centre_eV": -9.43, "lower_mark_eV": -10.2, "upper_mark_eV": -9.4}, "Bi 6p": {"electrons_per_atom": 4.8, "centre_eV": -0.92, "lower_mark_eV": -1.6, "upper_mark_eV": -0.5}, "Sb 5s": {"electrons_per_atom": 1.8, "centre_eV": -7.82, "lower_mark_eV": -7.9, "upper_mark_eV": -7.7}, "Sb 5p": {"electrons_per_atom": 4.8, "centre_eV": -1.03, "lower_mark_eV": -1.6, "upper_mark_eV": -0.5}, "O 2p": {"electrons_per_atom": 5.3, "centre_eV": -2.52, "lower_mark_eV": -3.1, "upper_mark_eV": -1.8}}, "shares_within_0.3_eV_of_the_valence_band_top_percent": {"Sb 5p": 55, "Bi 6p": 28, "Ba 5d": 13, "O 2p": 1, "the rest": 4}, "shares_within_0.3_eV_of_the_conduction_band_bottom_percent": {"Ba 5d": 89, "Sb 5p": 4, "Bi 6p": 1, "Bi 6s": 1, "the rest": 4}, "shares_of_the_highest_filled_state_percent": {"Sb 5p": 67, "Bi 6p": 29, "the rest": 4}, "shares_of_the_lowest_empty_state_percent": {"Ba 5d": 95, "Bi 6s": 2, "the rest": 4}}, "structure": {"cell": {"a": 5.344, "c": 10.566}, "sites": [["Ba", "1a", 0, 0, 0], ["Ba", "4i", 0, 0.5, 0.2788], ["Bi", "1d", 0.5, 0.5, 0.5], ["Sb", "1c", 0.5, 0.5, 0], ["O", "2g", 0, 0, 0.2408]], "relaxed_in": "r²SCAN+rVV10", "starting_structure": "a calculated one from the Alexandria database"}, "ground_state": {"method": "r²SCAN+rVV10", "program": "our DFT code", "energy_above_hull_meV_per_atom": 54, "magnetic_order": "none"}, "notes_on_the_results": {"notes": ["The highest energy at which Ba 5p holds most of the states is −12.29 eV, and the next band begins 2.75 eV above that."]}, "run_times": {"this_property": ["Our DFT code, r²SCAN+rVV10 single point with density of states, 2 runs (9 atoms, 108 k-points, 726-point k-mesh for the density of states): 18 to 22 s each on 16 vCPUs (AMD EPYC).", "Of these, the runs added for the analysis of the shells (methods run: r²SCAN+rVV10) used 5.9 vCPU-minutes.", "Of these, the runs added for the analysis of the band edges (methods run: r²SCAN+rVV10) used 4.8 vCPU-minutes.", "A calculation may also rest on runs that weren't added for it."]}}